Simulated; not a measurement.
{"formula": "Ba3AlO5", "space_group": "I4/mcm", "property": "relaxed structure and formation energy", "method": {"name": "r²SCAN", "program": "dft", "known_error": "On oxides and halides in our tests, it missed measured formation enthalpies by 0.07 eV per atom and volumes by 1% on average. Its competing phases and elements may have used any of our builds. Put on one zero, their energies agreed within 0.13 meV per atom in nine of ten, but about one magnetic run in fifty ended in another state."}, "notes": ["A learned potential took the relaxation's first steps, and DFT finished it. No distortion of lower symmetry was looked for, except any that an order of spins or orbitals brings, so the crystal may be unstable against one.", "The hull is built from a list of measured and predicted phases of these elements, in the same method. Most of those were relaxed by a learned potential and then loosely by DFT, which in a few left the potential's cell as it was.", "The states at the Fermi level are averaged over about 0.1 eV.", "A label such as Ba1 counts that element's sites, in the structure's order.", "The formation energy is relative to bcc Ba, fcc Al and O₂ molecules.", "Our list of phases has no other structure of this formula, so none was compared.", "r²SCAN can give a metal moments that are too large, or that the real one lacks, and can choose the wrong order."], "caution": "Some of these results are doubtful; see the notes after them.", "structure": {"cell": {"a": 7.23, "c": 11.661}, "sites": [["Ba", "4a", 0, 0, 0.25], ["Ba", "8h", 0.1769, 0.6769, 0], ["Al", "4b", 0, 0.5, 0.25], ["O", "4c", 0, 0, 0], ["O", "16l", 0.1345, 0.6345, 0.3449]], "relaxed_in": "r²SCAN", "before_relaxation": {"source": "a calculated one from the Alexandria database", "space_group": "I4/mcm", "cell": {"a": 7.346, "c": 11.765}, "sites": [["Ba", "4a", 0, 0, 0.25], ["Ba", "8h", 0.1781, 0.6781, 0], ["Al", "4b", 0, 0.5, 0.25], ["O", "4c", 0, 0, 0], ["O", "16l", 0.1336, 0.6336, 0.3451]]}}, "values": {"formation_energy_eV_per_atom": -2.842, "energy_above_hull_meV_per_atom": 55, "cohesive_energy_eV_per_atom": 5.5, "band_gap_eV": 0.0, "states_at_fermi_level_per_eV_per_atom": 0.51, "unenhanced_sommerfeld_coefficient_mJ_per_K2_per_mol_of_atoms": 1.2, "density_g_per_cm3": 5.65, "volume_Å3_per_atom": 16.93, "magnetic_order": "ferromagnetic", "kind_of_order_is_decided_in_this_method": true, "net_moment_μB_per_formula_unit": 1.0, "dimensions_of_bonding": 3, "is_polar": false, "nearest_neighbours_Å": {"Al–O": 1.77, "Ba–O": 2.64}, "neighbours": {"Ba1": "10 O (2 at 2.92 and 8 at 3.03 Å)", "Ba2": "8 O (2 at 2.64, 2 at 2.66 and 4 at 2.90 Å)", "Al": "4 O at 1.77 Å [AlO₄ tetrahedron, angles 102 to 113°]", "O1": "6 Ba (4 at 2.66 and 2 at 2.92 Å)", "O2": "1 Al at 1.77 Å and 5 Ba (1 at 2.64, 2 at 2.90 and 2 at 3.03 Å)"}, "shortest_distances_of_other_pairs_Å": {"Ba–Al": 3.43, "Ba–Ba": 3.62}, "lowest_mixture_of_other_formulas": [{"formula": "Ba4Al2O7", "space_group": "Cmce", "share_of_atoms": 0.722, "formation_energy_eV_per_atom": -3.105, "structure_is_from": "the Materials Project"}, {"formula": "BaO2", "space_group": "I4/mmm", "share_of_atoms": 0.167, "formation_energy_eV_per_atom": -2.087, "structure_is_from": "the Materials Project"}, {"formula": "BaO", "space_group": "Fm-3m", "share_of_atoms": 0.111, "formation_energy_eV_per_atom": -2.759, "structure_is_from": "the Materials Project"}], "energy_above_that_mixture_meV_per_atom": 55}, "notes_on_the_results": {"notes": ["Through its 10 O, Ba1 shares faces with 8 Ba, edges with 4 Ba and 4 Al, and corners with 10 Ba. Through its 8 O, Ba2 shares faces with 9 Ba, edges with 2 Al, and corners with 6 Ba and 2 Al. Through its 4 O, Al shares edges with 8 Ba, and corners with 4 Ba.", "The relaxed crystal is itself among the listed phases, one from Alexandria.", "The crystal's carriers and moments are those of holes in its anions' p bands. A functional without exact exchange spreads such holes too far, and so can a hybrid on the same symmetric structure. A real crystal would probably trap them, on single anions or in bonds between two, and not be a magnetic metal."]}, "run_times": {"relaxation_and_ground_state": ["The learned potential PET-MAD, first guess at the structure, which DFT may not use (18 atoms): 17 s on 4 vCPUs (AMD EPYC).", "r²SCAN single point, 4 runs (18 atoms): from 13 s (75 k-points, light settings) to 21 s (4×4×4 k-mesh, spin-polarised, light settings) on 4 vCPUs (AMD EPYC), summing to 71 s.", "r²SCAN single point, 10 runs (spin-polarised): from 13 s (36 atoms, 32 k-points, light settings) to 59 s (72 atoms, 100 k-points) on 16 vCPUs, summing to 4.5 min.", "r²SCAN relaxation, 4 runs (spin-polarised, 5 steps): from 15 s (18 atoms, 5×5×5 k-mesh) to 59 s (36 atoms, 150 k-points) on 16 vCPUs (AMD EPYC), summing to 2.5 min.", "r²SCAN single point (18 atoms, 75 k-points, spin-polarised, light settings): 87 s on 4 vCPUs (AMD EPYC).", "r²SCAN single point with band energies, 3 runs (18 atoms, 400 k-points, spin-polarised): from 12 s (bands at 22 k-points) to 28 s (bands at 94 k-points) on 16 vCPUs (AMD EPYC), summing to 57 s.", "Together these used 2.3 vCPU-hours."]}}